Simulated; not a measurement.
{"formula": "Na2Zn3GeP4", "space_group": "Cm", "property": "band gap", "method": {"name": "HSE06, without phonons or spin–orbit coupling, but for the values that name the coupling", "program": "dft", "known_error": "In our tests on 27 semiconductors to which it gave under 1 eV, HSE06 missed the measured gap by 0.2 eV on average."}, "notes": ["The change that spin–orbit coupling makes to the gap is from HSE06 made self-consistent with it."], "caution": "Some of these results are doubtful; see the notes after them.", "structure": {"cell": {"a": 16.101, "b": 3.94, "c": 6.829, "beta": 115.08}, "sites": [["Na", "2a", 0, 0, 0], ["Na", "2a", 0.4929, 0, 0.4919], ["Zn", "2a", 0.1549, 0, 0.4965], ["Zn", "2a", 0.2951, 0, 0.9708], ["Zn", "2a", 0.6643, 0, 0.9809], ["Ge", "2a", 0.8078, 0, 0.4643], ["P", "2a", 0.1229, 0, 0.7896], ["P", "2a", 0.3591, 0, 0.6956], ["P", "2a", 0.6458, 0, 0.3064], ["P", "2a", 0.8583, 0, 0.1886]], "relaxed_in": "r²SCAN", "starting_structure": "a calculated one, made by putting other elements into a structure from the Materials Project or the Crystallography Open Database and relaxing it with the learned potential PET-OMat"}, "values": {"band_gap_eV": 0.2, "gap_type": "direct", "valence_top_at": "Γ", "conduction_bottom_at": "Γ", "least_direct_gap_eV": 0.2, "band_gap_with_spin_orbit_eV": 0.2, "least_direct_gap_with_spin_orbit_eV": 0.2}, "ground_state": {"method": "r²SCAN", "program": "dft", "energy_above_hull_meV_per_atom": 47, "band_gap_eV": 0.0, "magnetic_order": "none"}, "notes_on_the_results": {"notes": ["In so narrow a gap the coupling may have inverted the bands, which this calculation doesn't check.", "The remaining notes are on the crystal's structure and ground state.", "The ground state's bands, in r²SCAN, touch or overlap only slightly, and that functional can close a real gap."]}, "run_times": {"this_property": ["HSE06 single point with band energies, 7 runs (10 atoms): from 14 s (48 k-points, bands at 12 k-points) to 44 s (80 k-points, bands at 6 k-points) on 16 vCPUs, summing to 3.2 min.", "r²SCAN+SOC single point with band energies (10 atoms, 135 k-points, with a search for the band edges over many further k-points): 19 s on 16 vCPUs (Intel Xeon).", "HSE06+SOC single point with band energies, 3 runs (10 atoms, 48 k-points): from 1.7 min to 5.8 min (both of those: bands at 5 k-points) on 16 vCPUs, summing to 9.6 min.", "Together these used 3.5 vCPU-hours."]}}